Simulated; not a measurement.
{"material": "amorphous SiO₂/largely crystalline HfO₂ with an oxide layer of 75% Ag and 25% Mg", "family": "dipole layers between amorphous silica and largely crystalline hafnia", "design": {"dopant": "Mg", "codopant": "Ag", "share": 75}, "added_cations_1e14_per_cm2": {"Ag": 5.44, "Mg": 1.81}, "method": "Learned potentials made this structure. NEP89 quenched the two films, and PET-MAD relaxed them, and then, with every mass set to 25 u, melted the middle of the stack at 5000 K, held it at 3200 K for 4.5 ps, cooled it to 1400 K in 9 ps and then to 100 K, and relaxed it. r²SCAN at 500 eV (PAW, Γ point, dipole correction) then relaxed it for up to 12 steps, towards 0.12 eV/Å. Atoms tagged 0 stayed where the potentials put them, and those tagged 2 moved as one body. The undoped stacks' and crystalline oxides' values were calculated beforehand in the DFT code, with the same PAW files. A threshold shift is the vacuum step of a blank, which is the same stack with a layer of HfO₂, less this stack's.", "check_against_measurements": "This method missed its check: for six elements, differences between mean shifts were 0.32 V off, where 0.25 was allowed and predicting no change gives 0.44. That supports a large change's direction, and not its size. The other quantities are unchecked. No measured shift was compared for Ag.", "limits": "There is no silicon channel, gate metal or fixed charge, and the layer was put at the interface by hand. The potentials have no explicit long-range electrostatics. PET-MAD's energies favour large dipoles more than r²SCAN's do, so it probably exaggerates differences between layers. The slab's free faces can set its gap. The melt's height is fixed by an assumed volume for each oxide, which the added thickness mostly repeats.", "note": "This is one small glass. Its step scatters from glass to glass by 0.6 to 1.2 V, depending on the layer, so only the mean of many is a prediction. A state's shares are as the DFT code divides it among the atoms, and another division would give other shares.", "zero_of_the_shifts": "The blank only adds HfO₂ to HfO₂, which should shift nothing, yet its vacuum step lies 0.26 ± 0.05 V from that of the stack with no layer, for an unknown cause. So the zero of these shifts is unsure by about that much, and those from the blank were mostly more negative than the measured ones.", "threshold_shift_of_all_cells_V": {"mean": -0.831, "standard_error": 0.078, "cells": 123, "mean_from_the_stack_with_no_layer": -0.569}, "r2SCAN": {"vacuum_step_hafnia_less_silica_eV": -0.536, "slab_gap_eV": 0.25, "highest_filled_state_shares": {"O": 0.45, "Si": 0.01, "Hf": 0.02, "Mg": 0.0, "Ag": 0.52}, "lowest_empty_state_shares": {"O": 0.39, "Si": 0.16, "Hf": 0.01, "Mg": 0.0, "Ag": 0.43}, "threshold_shift_V": -1.286, "largest_force_left_eV_per_angstrom": 0.45, "dopants": {"Ag": {"effective_coordination_number": 2.63, "oxygen_bond_angstrom": 2.228, "share_of_its_oxygens_on_Si": 0.67, "share_of_its_oxygens_on_Hf": 0.42}, "Mg": {"effective_coordination_number": 4.18, "oxygen_bond_angstrom": 2.03, "share_of_its_oxygens_on_Si": 0.44, "share_of_its_oxygens_on_Hf": 0.56}}, "Si_O_Si_bridges": 41, "oxygens_on_one_Si": 13, "O_O_bonds": 0}, "structure_from_the_learned_potentials": {"cell_angstrom": [10.5, 10.5, 28.0], "elements": "O O Si O O O O O O Si Si Si Si O O Si O Si O O O Si Si O O Si O O Si O O O O Si O Si Si O O Si O O O O O O O O Si O O O Si O O O O Si Si Si Si O Si Si O O O O O Si O O Hf O O Hf O Hf Hf O O O Hf Hf O O Hf O Hf O Hf O O O Hf O Hf O O O O O Hf O O O O O O O O O O O O O O O O Hf O O Hf Hf O O O Hf O O Hf Hf O O O Hf O O Hf Hf O Hf Hf Hf Mg Ag O O O Ag Mg O Ag Ag Ag O Ag", "tags": "1100100101001000111011101110101010011110011010010110010101100001001110102121212121212111222222121111122122221112111121111112112222112222122121221111111111111", "positions_angstrom": [[1.249, 4.093, 12.386], [4.417, 8.422, 9.681], [0.344, 5.976, 5.994], [9.718, 9.804, 5.182], [7.522, 5.51, 11.514], [4.152, 6.838, 7.681], [7.251, 0.693, 5.067], [9.677, 4.187, 10.573], [0.529, 8.757, 7.301], [6.988, 9.88, 11.12], [0.458, 9.596, 8.673], [3.5, 6.407, 6.254], [2.276, 8.045, 15.126], [6.832, 5.11, 6.544], [0.654, 3.058, 7.726], [5.507, 4.121, 6.412], [6.942, 10.296, 9.547], [9.393, 8.172, 10.794], [7.807, 5.37, 8.94], [6.113, 8.684, 7.686], [2.937, 2.059, 8.356], [4.288, 2.754, 8.95], [8.631, 5.399, 10.361], [4.323, 5.068, 5.797], [0.96, 0.028, 12.2], [2.112, 10.135, 11.202], [1.72, 7.056, 14.004], [5.189, 3.599, 7.92], [1.327, 2.019, 8.726], [5.562, 2.706, 5.54], [9.543, 6.708, 10.163], [8.28, 10.356, 7.27], [7.59, 0.633, 11.971], [6.818, 10.139, 7.953], [4.544, 0.043, 5.15], [4.216, 2.127, 11.23], [4.654, 5.91, 15.458], [5.57, 9.365, 11.739], [9.69, 9.196, 9.56], [5.759, 1.071, 5.704], [3.595, 9.379, 7.301], [4.238, 6.797, 11.826], [3.732, 3.542, 10.343], [9.48, 6.137, 6.924], [5.187, 1.767, 9.92], [8.721, 3.647, 7.274], [3.735, 7.748, 5.292], [1.721, 9.505, 9.737], [0.486, 8.895, 5.667], [1.016, 2.424, 10.249], [10.307, 8.154, 12.086], [1.92, 6.02, 6.472], [4.563, 8.34, 8.105], [9.768, 2.248, 12.267], [1.916, 9.595, 5.222], [4.237, 5.258, 16.954], [0.292, 7.362, 5.098], [4.377, 8.304, 11.306], [8.66, 1.31, 13.035], [8.717, 0.44, 5.798], [3.476, 9.358, 5.672], [0.119, 4.393, 5.515], [10.071, 3.192, 6.509], [0.227, 3.266, 11.424], [9.642, 1.796, 5.797], [0.574, 0.648, 8.297], [3.04, 9.001, 11.885], [3.114, 0.951, 11.149], [3.708, 7.304, 15.561], [8.234, 5.179, 7.411], [7.894, 8.554, 11.244], [5.866, 0.78, 7.3], [6.636, 5.893, 21.407], [8.255, 8.254, 17.098], [4.888, 7.007, 21.116], [3.447, 1.557, 17.395], [6.635, 4.52, 22.879], [4.65, 4.281, 18.732], [1.389, 3.23, 22.507], [4.909, 0.126, 17.24], [3.138, 4.521, 22.878], [6.659, 0.346, 19.299], [8.388, 8.48, 22.502], [10.131, 7.245, 16.963], [1.39, 9.735, 20.92], [3.014, 8.454, 19.06], [8.55, 4.448, 18.795], [10.152, 0.386, 19.333], [3.136, 5.893, 21.404], [3.137, 9.77, 22.879], [10.138, 0.647, 21.403], [10.137, 4.523, 22.879], [3.138, 2.08, 22.933], [6.638, 7.33, 22.932], [1.445, 9.755, 18.76], [1.389, 4.484, 20.923], [0.199, 9.235, 13.66], [8.135, 2.884, 17.687], [2.097, 9.531, 14.536], [8.493, 0.421, 17.301], [4.971, 7.702, 17.702], [8.386, 4.485, 20.924], [8.388, 3.229, 22.506], [1.393, 0.755, 17.412], [10.138, 2.082, 22.931], [3.137, 7.329, 22.929], [4.888, 1.758, 21.116], [10.138, 7.332, 22.93], [10.152, 5.664, 19.331], [6.581, 5.349, 19.004], [6.801, 8.313, 19.119], [8.386, 9.734, 20.919], [9.348, 0.152, 13.905], [3.276, 2.144, 15.533], [10.149, 8.07, 15.225], [10.315, 8.492, 18.556], [8.387, 7.009, 21.115], [3.216, 0.435, 19.282], [2.875, 3.192, 18.576], [5.0, 9.427, 18.844], [10.166, 3.108, 19.265], [5.239, 2.667, 17.852], [9.986, 1.761, 17.76], [6.637, 0.644, 21.406], [0.434, 3.366, 16.882], [6.193, 6.292, 15.64], [10.137, 9.773, 22.872], [1.389, 8.48, 22.503], [4.887, 9.731, 20.922], [1.389, 1.761, 21.116], [8.418, 9.54, 18.736], [1.189, 4.373, 18.628], [4.888, 4.482, 20.921], [6.638, 2.08, 22.932], [6.638, 9.771, 22.878], [4.888, 8.477, 22.505], [3.088, 5.648, 19.285], [8.387, 1.76, 21.115], [3.137, 0.644, 21.407], [6.863, 6.93, 17.473], [1.387, 7.01, 21.114], [3.063, 6.984, 17.709], [10.136, 5.895, 21.407], [4.888, 3.229, 22.505], [6.736, 1.418, 17.618], [1.82, 3.157, 14.292], [4.124, 5.082, 14.2], [1.284, 5.913, 17.292], [8.636, 5.748, 17.225], [7.499, 4.048, 12.975], [2.738, 5.866, 12.878], [7.891, 2.334, 14.073], [3.339, 0.734, 13.818], [9.472, 3.268, 15.277], [5.409, 5.01, 11.079], [1.776, 8.303, 16.733], [4.669, 3.082, 13.395]]}, "structure_after_r2SCAN": {"cell_angstrom": [10.5, 10.5, 28.0], "elements": "O O Si O O O O O O Si Si Si Si O O Si O Si O O O Si Si O O Si O O Si O O O O Si O Si Si O O Si O O O O O O O O Si O O O Si O O O O Si Si Si Si O Si Si O O O O O Si O O Hf O O Hf O Hf Hf O O O Hf Hf O O Hf O Hf O Hf O O O Hf O Hf O O O O O Hf O O O O O O O O O O O O O O O O Hf O O Hf Hf O O O Hf O O Hf Hf O O O Hf O O Hf Hf O Hf Hf Hf Mg Ag O O O Ag Mg O Ag Ag Ag O Ag", "tags": "1100100101001000111011101110101010011110011010010110010101100001001110102121212121212111222222121111122122221112111121111112112222112222122121221111111111111", "positions_angstrom": [[1.272, 3.804, 12.369], [4.356, 8.438, 9.67], [0.344, 5.976, 5.994], [9.718, 9.804, 5.182], [7.698, 5.468, 11.553], [4.152, 6.838, 7.681], [7.251, 0.693, 5.067], [9.744, 4.091, 10.505], [0.529, 8.757, 7.301], [6.987, 9.653, 11.058], [0.458, 9.596, 8.673], [3.5, 6.407, 6.254], [2.235, 7.443, 14.77], [6.832, 5.11, 6.544], [0.654, 3.058, 7.726], [5.507, 4.121, 6.412], [6.896, 10.264, 9.554], [9.387, 8.099, 10.705], [7.88, 5.391, 8.961], [6.113, 8.684, 7.686], [2.941, 2.118, 8.387], [4.301, 2.787, 8.972], [8.752, 5.349, 10.357], [4.323, 5.068, 5.797], [1.077, 0.095, 12.32], [2.11, 10.169, 11.205], [1.627, 6.378, 13.777], [5.189, 3.599, 7.92], [1.323, 2.012, 8.716], [5.562, 2.706, 5.54], [9.748, 6.617, 10.202], [8.28, 10.356, 7.27], [7.69, 0.281, 11.972], [6.818, 10.139, 7.953], [4.544, 0.043, 5.15], [4.247, 2.068, 11.19], [4.695, 5.364, 15.006], [5.599, 9.146, 11.752], [9.661, 9.154, 9.495], [5.759, 1.071, 5.704], [3.595, 9.379, 7.301], [4.07, 6.695, 11.708], [3.792, 3.538, 10.435], [9.48, 6.137, 6.924], [5.235, 1.778, 9.89], [8.721, 3.647, 7.274], [3.735, 7.748, 5.292], [1.669, 9.484, 9.795], [0.486, 8.895, 5.667], [0.975, 2.266, 10.252], [10.188, 8.356, 12.051], [1.92, 6.02, 6.472], [4.563, 8.34, 8.105], [9.601, 2.177, 12.222], [1.916, 9.595, 5.222], [4.33, 4.649, 16.484], [0.292, 7.362, 5.098], [4.333, 8.204, 11.27], [8.552, 1.194, 13.018], [8.717, 0.44, 5.798], [3.476, 9.358, 5.672], [0.119, 4.393, 5.515], [10.071, 3.192, 6.509], [0.177, 3.103, 11.409], [9.642, 1.796, 5.797], [0.574, 0.648, 8.297], [3.106, 9.074, 11.899], [3.123, 0.951, 11.021], [3.73, 6.733, 15.127], [8.234, 5.179, 7.411], [7.804, 8.265, 10.976], [5.866, 0.78, 7.3], [6.729, 5.25, 20.95], [8.339, 7.588, 16.69], [4.981, 6.364, 20.659], [3.548, 0.91, 17.015], [6.728, 3.878, 22.422], [4.757, 3.646, 18.289], [1.482, 2.587, 22.05], [4.996, -0.501, 16.781], [3.231, 3.878, 22.421], [6.747, -0.296, 18.826], [8.481, 7.837, 22.046], [10.234, 6.678, 16.567], [1.483, 9.092, 20.463], [3.124, 7.811, 18.649], [8.66, 3.804, 18.362], [10.256, -0.235, 18.853], [3.229, 5.25, 20.947], [3.23, 9.128, 22.422], [10.23, 0.004, 20.946], [10.23, 3.88, 22.423], [3.231, 1.437, 22.476], [6.731, 6.687, 22.475], [1.536, 9.098, 18.321], [1.482, 3.842, 20.466], [0.156, 9.268, 13.683], [8.259, 2.269, 17.171], [2.15, 8.985, 14.286], [8.592, -0.225, 16.862], [5.059, 7.096, 17.218], [8.479, 3.842, 20.467], [8.481, 2.586, 22.049], [1.503, 0.093, 16.931], [10.231, 1.439, 22.474], [3.23, 6.686, 22.472], [4.981, 1.115, 20.659], [10.231, 6.69, 22.474], [10.225, 5.033, 18.848], [6.679, 4.704, 18.511], [6.875, 7.652, 18.68], [8.479, 9.092, 20.462], [9.384, 0.255, 14.043], [3.475, 1.454, 15.035], [10.254, 7.842, 14.978], [10.383, 7.837, 18.185], [8.48, 6.366, 20.658], [3.312, -0.203, 18.803], [2.993, 2.552, 18.142], [5.097, 8.793, 18.399], [10.261, 2.475, 18.762], [5.342, 2.045, 17.386], [10.09, 1.103, 17.273], [6.73, 0.001, 20.949], [0.637, 2.7, 16.444], [6.256, 5.701, 15.147], [10.23, 9.13, 22.415], [1.482, 7.837, 22.046], [4.98, 9.088, 20.465], [1.482, 1.118, 20.659], [8.487, 8.909, 18.313], [1.309, 3.75, 18.21], [4.981, 3.84, 20.464], [6.731, 1.437, 22.475], [6.731, 9.128, 22.421], [4.981, 7.834, 22.048], [3.186, 4.995, 18.824], [8.48, 1.118, 20.658], [3.23, 0.001, 20.95], [6.924, 6.294, 17.04], [1.48, 6.367, 20.657], [3.158, 6.356, 17.296], [10.23, 5.252, 20.95], [4.981, 2.586, 22.048], [6.842, 0.792, 17.138], [1.362, 2.975, 14.472], [4.159, 4.528, 13.732], [1.378, 5.279, 16.856], [8.747, 5.095, 16.714], [7.332, 3.948, 12.908], [2.657, 5.321, 12.561], [7.498, 2.101, 13.885], [3.607, -0.007, 13.646], [9.038, 3.39, 15.134], [5.576, 5.178, 11.043], [1.824, 7.673, 16.404], [4.78, 2.405, 13.476]]}, "run_times": ["melt and quench of 2 cells with the learned potential PET-MAD, 64 runs (157 atoms): 2,581 to 6,597 s each on 4 vCPUs (AMD EPYC, Intel Xeon).", "r²SCAN relaxation, 125 runs (157 atoms): 120 to 1,118 s each on 16 vCPUs (AMD EPYC, Intel Xeon).", "HSE06 single point, 4 runs (157 atoms): 373 to 488 s each on 16 vCPUs (AMD EPYC)."]}